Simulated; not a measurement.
{"formula": "Cs2U3(HPO3)4(PO4)2", "space_group": "C2/m", "property": "infrared spectrum", "method": {"name": "r²SCAN+U (U = 1 eV on uranium), from the harmonic vibrations at Γ and the Born charges, with those charges from Berry phases, and with the electronic permittivity in HSE06", "program": "dft", "known_error": "In our tests of r²SCAN on 200 measured infrared and Raman lines of 41 crystals, half of the frequencies were within 1.6% and nine in ten within 7%, soft ones worst, but no intensity was compared with a measurement; none of those tests was on a magnet."}, "notes": ["In our tests HSE06's electronic permittivity was 5% below the measured one in MnO, and 7 to 25% below PBEsol+U's in four oxides.", "By symmetry, the optical modes are 31Ag + 20Bg, seen in Raman spectra alone; and 20Au + 31Bu, seen in infrared spectra alone.", "Only a few kinds of bond are examined in naming a mode's motion, so it may also stretch others.", "The lines are at their harmonic, transverse frequencies, and a negative one is imaginary. Stability away from Γ wasn't calculated. Intensities are areas, averaged over directions and for a mole of the formula as it's written. A relative one has the largest as 100, and is null where symmetry forbids the line. Brackets give the direction of the field that is absorbed. Only the main shares of the kinetic energy are given.", "The values leave out spin–orbit coupling.", "The remaining notes are on the crystal's structure and ground state.", "The ground state's moments on uranium are the spins alone, without the orbital moments that spin–orbit coupling brings. The real moments on uranium, and their order, may be quite different, or they may vanish.", "In our tests on UO₂, CeO₂ and CeF₃, the gap in r²SCAN+U was about 1 to 3 eV too narrow (against the measured gaps in Chen and Kaltsoyannis, J. Phys. Chem. C 126, 11426, 2022; Lukens et al., Chemical Science, 2023; and Itoh et al., Journal of Luminescence, 2009).", "With spin–orbit coupling a gap in r²SCAN+U is usually too narrow, so it needn't be nearer the real one than the gap without.", "r²SCAN+U can choose the wrong magnetic order, or give one to a crystal that really has none."], "caution": "Some of these results are doubtful; see the notes after them.", "structure": {"cell": {"a": 25.889, "b": 5.639, "c": 7.663, "beta": 99.49}, "sites": [["Cs", "4i", 0.1697, 0, 0.079], ["U", "2a", 0, 0, 0], ["U", "4i", 0.3206, 0, 0.4257], ["H", "4i", 0.0561, 0, 0.5854], ["H", "4i", 0.4632, 0, 0.345], ["P", "4i", 0.0853, 0, 0.4467], ["P", "4i", 0.2438, 0, 0.6875], ["P", "4i", 0.4314, 0, 0.178], ["O", "4i", 0.0453, 0, 0.2752], ["O", "4i", 0.2296, 0, 0.4837], ["O", "4i", 0.3038, 0, 0.7267], ["O", "4i", 0.3747, 0, 0.2021], ["O", "8j", 0.0541, 0.2762, 0.9174], ["O", "8j", 0.1181, 0.2247, 0.4622], ["O", "8j", 0.2201, 0.2213, 0.7636]], "relaxed_in": "r²SCAN+U (U = 1 eV on uranium)", "starting_structure": "a measured one from the Crystallography Open Database"}, "values": {"infrared_active_lines": 51, "strongest_line_cm-1": 986, "its_intensity_km_per_mol": 3855, "total_intensity_km_per_mol": 28660, "highest_polar_longitudinal_frequency_cm-1": 2472, "lines": [{"frequency_cm-1": -10, "symmetry": "Au (∥ b)", "relative_intensity": 3, "raman_active": false, "kinetic_energy": "O 73%"}, {"frequency_cm-1": 27, "symmetry": "Bg", "relative_intensity": null, "raman_active": true, "kinetic_energy": "O 57%, U 28%"}, {"frequency_cm-1": 36, "symmetry": "Bg", "relative_intensity": null, "raman_active": true, "kinetic_energy": "U 38%, O 28%, Cs 24%"}, {"frequency_cm-1": 37, "symmetry": "Ag", "relative_intensity": null, "raman_active": true, "kinetic_energy": "O 45%, U 38%"}, {"frequency_cm-1": 43, "symmetry": "Au (∥ b)", "relative_intensity": 0, "raman_active": false, "kinetic_energy": "U 43%, Cs 24%, O 22%"}, {"frequency_cm-1": 52, "symmetry": "Bu (⊥ b)", "relative_intensity": 0, "raman_active": false, "kinetic_energy": "U 42%, Cs 24%, O 24%"}, {"frequency_cm-1": 57, "symmetry": "Bg", "relative_intensity": null, "raman_active": true, "kinetic_energy": "Cs 63%, O 32%"}, {"frequency_cm-1": 59, "symmetry": "Au (∥ b)", "relative_intensity": 1, "raman_active": false, "kinetic_energy": "Cs 50%, O 23%, U 21%"}, {"frequency_cm-1": 59, "symmetry": "Ag", "relative_intensity": null, "raman_active": true, "kinetic_energy": "Cs 88%"}, {"frequency_cm-1": 63, "symmetry": "Ag", "relative_intensity": null, "raman_active": true, "kinetic_energy": "Cs 64%, O 17%"}, {"frequency_cm-1": 67, "symmetry": "Bu (⊥ b)", "relative_intensity": 2, "raman_active": false, "kinetic_energy": "Cs 47%, O 31%"}, {"frequency_cm-1": 68, "symmetry": "Bu (⊥ b)", "relative_intensity": 0, "raman_active": false, "kinetic_energy": "Cs 73%, U 18%"}, {"frequency_cm-1": 76, "symmetry": "Ag", "relative_intensity": null, "raman_active": true, "kinetic_energy": "O 37%, Cs 34%, P 21%", "motion": "shifts HPO₃ groups"}, {"frequency_cm-1": 81, "symmetry": "Bu (⊥ b)", "relative_intensity": 0, "raman_active": false, "kinetic_energy": "U 34%, O 29%, P 19%"}, {"frequency_cm-1": 86, "symmetry": "Au (∥ b)", "relative_intensity": 0, "raman_active": false, "kinetic_energy": "O 88%", "motion": "turns HPO₃ groups"}, {"frequency_cm-1": 90, "symmetry": "Bg", "relative_intensity": null, "raman_active": true, "kinetic_energy": "O 88%", "motion": "turns HPO₃ groups"}, {"frequency_cm-1": 107, "symmetry": "Ag", "relative_intensity": null, "raman_active": true, "kinetic_energy": "O 46%, U 30%, P 22%"}, {"frequency_cm-1": 110, "symmetry": "Au (∥ b)", "relative_intensity": 0, "raman_active": false, "kinetic_energy": "O 92%", "motion": "turns HPO₃ groups"}, {"frequency_cm-1": 113, "symmetry": "Bg", "relative_intensity": null, "raman_active": true, "kinetic_energy": "O 88%", "motion": "turns HPO₃ groups"}, {"frequency_cm-1": 120, "symmetry": "Bu (⊥ b)", "relative_intensity": 2, "raman_active": false, "kinetic_energy": "O 46%, P 31%, U 21%", "motion": "shifts HPO₃ groups"}, {"frequency_cm-1": 122, "symmetry": "Ag", "relative_intensity": null, "raman_active": true, "kinetic_energy": "U 49%, O 32%, P 16%"}, {"frequency_cm-1": 125, "symmetry": "Bg", "relative_intensity": null, "raman_active": true, "kinetic_energy": "O 73%", "motion": "turns HPO₃ groups"}, {"frequency_cm-1": 128, "symmetry": "Au (∥ b)", "relative_intensity": 0, "raman_active": false, "kinetic_energy": "O 90%", "motion": "turns HPO₃ groups"}, {"frequency_cm-1": 133, "symmetry": "Bu (⊥ b)", "relative_intensity": 2, "raman_active": false, "kinetic_energy": "O 46%, U 40%"}, {"frequency_cm-1": 146, "symmetry": "Au (∥ b)", "relative_intensity": 0, "raman_active": false, "kinetic_energy": "O 71%, U 21%", "motion": "turns HPO₃ groups"}, {"frequency_cm-1": 160, "symmetry": "Bu (⊥ b)", "relative_intensity": 0, "raman_active": false, "kinetic_energy": "O 76%", "motion": "turns HPO₃ groups"}, {"frequency_cm-1": 164, "symmetry": "Ag", "relative_intensity": null, "raman_active": true, "kinetic_energy": "O 56%, P 34%", "motion": "shifts HPO₃ groups"}, {"frequency_cm-1": 165, "symmetry": "Bg", "relative_intensity": null, "raman_active": true, "kinetic_energy": "O 88%", "motion": "turns PO₄ groups"}, {"frequency_cm-1": 179, "symmetry": "Au (∥ b)", "relative_intensity": 5, "raman_active": false, "kinetic_energy": "O 75%, P 16%", "motion": "shifts HPO₃ groups"}, {"frequency_cm-1": 180, "symmetry": "Ag", "relative_intensity": null, "raman_active": true, "kinetic_energy": "O 62%, P 29%", "motion": "shifts PO₄ groups"}, {"frequency_cm-1": 185, "symmetry": "Au (∥ b)", "relative_intensity": 12, "raman_active": false, "kinetic_energy": "O 83%", "motion": "turns PO₄ groups"}, {"frequency_cm-1": 187, "symmetry": "Bg", "relative_intensity": null, "raman_active": true, "kinetic_energy": "O 83%, P 16%"}, {"frequency_cm-1": 187, "symmetry": "Ag", "relative_intensity": null, "raman_active": true, "kinetic_energy": "O 80%", "motion": "turns HPO₃ groups"}, {"frequency_cm-1": 189, "symmetry": "Bu (⊥ b)", "relative_intensity": 2, "raman_active": false, "kinetic_energy": "O 61%, P 27%"}, {"frequency_cm-1": 192, "symmetry": "Bg", "relative_intensity": null, "raman_active": true, "kinetic_energy": "O 87%"}, {"frequency_cm-1": 192, "symmetry": "Bg", "relative_intensity": null, "raman_active": true, "kinetic_energy": "O 82%"}, {"frequency_cm-1": 201, "symmetry": "Bu (⊥ b)", "relative_intensity": 6, "raman_active": false, "kinetic_energy": "O 50%, U 36%"}, {"frequency_cm-1": 215, "symmetry": "Bu (⊥ b)", "relative_intensity": 23, "raman_active": false, "kinetic_energy": "O 50%, U 28%, P 22%", "motion": "shifts PO₄ groups"}, {"frequency_cm-1": 216, "symmetry": "Au (∥ b)", "relative_intensity": 6, "raman_active": false, "kinetic_energy": "O 79%"}, {"frequency_cm-1": 224, "symmetry": "Ag", "relative_intensity": null, "raman_active": true, "kinetic_energy": "O 80%, P 16%"}, {"frequency_cm-1": 229, "symmetry": "Ag", "relative_intensity": null, "raman_active": true, "kinetic_energy": "O 67%, P 25%"}, {"frequency_cm-1": 239, "symmetry": "Bu (⊥ b)", "relative_intensity": 9, "raman_active": false, "kinetic_energy": "O 79%", "motion": "turns PO₄ groups"}, {"frequency_cm-1": 254, "symmetry": "Bg", "relative_intensity": null, "raman_active": true, "kinetic_energy": "O 87%", "motion": "turns PO₄ groups"}, {"frequency_cm-1": 255, "symmetry": "Bu (⊥ b)", "relative_intensity": 18, "raman_active": false, "kinetic_energy": "O 55%, U 22%, P 20%", "motion": "shifts HPO₃ groups"}, {"frequency_cm-1": 260, "symmetry": "Ag", "relative_intensity": null, "raman_active": true, "kinetic_energy": "O 73%", "motion": "stretches U–O"}, {"frequency_cm-1": 264, "symmetry": "Au (∥ b)", "relative_intensity": 16, "raman_active": false, "kinetic_energy": "O 85%"}, {"frequency_cm-1": 275, "symmetry": "Bu (⊥ b)", "relative_intensity": 7, "raman_active": false, "kinetic_energy": "O 70%"}, {"frequency_cm-1": 310, "symmetry": "Ag", "relative_intensity": null, "raman_active": true, "kinetic_energy": "O 63%, P 28%", "motion": "shifts HPO₃ groups"}, {"frequency_cm-1": 403, "symmetry": "Au (∥ b)", "relative_intensity": 12, "raman_active": false, "kinetic_energy": "O 99%", "motion": "bends PO₄ groups"}, {"frequency_cm-1": 422, "symmetry": "Bg", "relative_intensity": null, "raman_active": true, "kinetic_energy": "O 100%", "motion": "bends PO₄ groups"}, {"frequency_cm-1": 441, "symmetry": "Bu (⊥ b)", "relative_intensity": 0, "raman_active": false, "kinetic_energy": "O 78%, P 19%", "motion": "bends HPO₃ groups"}, {"frequency_cm-1": 442, "symmetry": "Ag", "relative_intensity": null, "raman_active": true, "kinetic_energy": "O 92%", "motion": "bends PO₄ groups"}, {"frequency_cm-1": 448, "symmetry": "Bu (⊥ b)", "relative_intensity": 0, "raman_active": false, "kinetic_energy": "O 73%, P 21%", "motion": "bends HPO₃ groups"}, {"frequency_cm-1": 449, "symmetry": "Ag", "relative_intensity": null, "raman_active": true, "kinetic_energy": "O 81%, P 17%", "motion": "bends HPO₃ groups"}, {"frequency_cm-1": 458, "symmetry": "Ag", "relative_intensity": null, "raman_active": true, "kinetic_energy": "O 80%, P 18%", "motion": "bends HPO₃ groups"}, {"frequency_cm-1": 468, "symmetry": "Bg", "relative_intensity": null, "raman_active": true, "kinetic_energy": "O 76%, P 20%", "motion": "bends HPO₃ groups"}, {"frequency_cm-1": 468, "symmetry": "Au (∥ b)", "relative_intensity": 0, "raman_active": false, "kinetic_energy": "O 76%, P 20%", "motion": "bends HPO₃ groups"}, {"frequency_cm-1": 477, "symmetry": "Bg", "relative_intensity": null, "raman_active": true, "kinetic_energy": "O 78%, P 19%", "motion": "bends HPO₃ groups"}, {"frequency_cm-1": 483, "symmetry": "Au (∥ b)", "relative_intensity": 0, "raman_active": false, "kinetic_energy": "O 75%, P 20%", "motion": "bends HPO₃ groups"}, {"frequency_cm-1": 484, "symmetry": "Bu (⊥ b)", "relative_intensity": 1, "raman_active": false, "kinetic_energy": "O 93%", "motion": "bends PO₄ groups"}, {"frequency_cm-1": 525, "symmetry": "Au (∥ b)", "relative_intensity": 4, "raman_active": false, "kinetic_energy": "O 69%, P 30%", "motion": "bends PO₄ groups"}, {"frequency_cm-1": 548, "symmetry": "Bg", "relative_intensity": null, "raman_active": true, "kinetic_energy": "O 74%, P 25%", "motion": "bends PO₄ groups"}, {"frequency_cm-1": 550, "symmetry": "Ag", "relative_intensity": null, "raman_active": true, "kinetic_energy": "O 66%, P 33%", "motion": "bends PO₄ groups"}, {"frequency_cm-1": 550, "symmetry": "Bu (⊥ b)", "relative_intensity": 12, "raman_active": false, "kinetic_energy": "P 51%, O 47%", "motion": "bends HPO₃ groups"}, {"frequency_cm-1": 553, "symmetry": "Ag", "relative_intensity": null, "raman_active": true, "kinetic_energy": "O 60%, P 39%", "motion": "bends HPO₃ groups"}, {"frequency_cm-1": 573, "symmetry": "Bu (⊥ b)", "relative_intensity": 15, "raman_active": false, "kinetic_energy": "O 83%, P 17%", "motion": "bends PO₄ groups"}, {"frequency_cm-1": 584, "symmetry": "Bu (⊥ b)", "relative_intensity": 5, "raman_active": false, "kinetic_energy": "O 56%, P 42%", "motion": "bends HPO₃ groups"}, {"frequency_cm-1": 585, "symmetry": "Ag", "relative_intensity": null, "raman_active": true, "kinetic_energy": "O 55%, P 44%", "motion": "bends HPO₃ groups"}, {"frequency_cm-1": 614, "symmetry": "Bu (⊥ b)", "relative_intensity": 14, "raman_active": false, "kinetic_energy": "O 80%, P 19%", "motion": "bends PO₄ groups"}, {"frequency_cm-1": 640, "symmetry": "Ag", "relative_intensity": null, "raman_active": true, "kinetic_energy": "O 83%, P 16%", "motion": "bends PO₄ groups"}, {"frequency_cm-1": 936, "symmetry": "Bu (⊥ b)", "relative_intensity": 3, "raman_active": false, "kinetic_energy": "O 99%", "motion": "stretches P–O symmetrically"}, {"frequency_cm-1": 936, "symmetry": "Ag", "relative_intensity": null, "raman_active": true, "kinetic_energy": "O 99%", "motion": "stretches P–O symmetrically"}, {"frequency_cm-1": 954, "symmetry": "Bg", "relative_intensity": null, "raman_active": true, "kinetic_energy": "P 49%, O 41%", "motion": "stretches P–O antisymmetrically"}, {"frequency_cm-1": 971, "symmetry": "Au (∥ b)", "relative_intensity": 53, "raman_active": false, "kinetic_energy": "O 56%, P 44%", "motion": "stretches P–O antisymmetrically"}, {"frequency_cm-1": 975, "symmetry": "Bg", "relative_intensity": null, "raman_active": true, "kinetic_energy": "O 55%, P 44%", "motion": "stretches P–O antisymmetrically"}, {"frequency_cm-1": 982, "symmetry": "Ag", "relative_intensity": null, "raman_active": true, "kinetic_energy": "O 47%, P 28%, H 24%", "motion": "stretches P–O"}, {"frequency_cm-1": 986, "symmetry": "Au (∥ b)", "relative_intensity": 100, "raman_active": false, "kinetic_energy": "P 46%, O 35%, H 19%", "motion": "stretches P–O antisymmetrically"}, {"frequency_cm-1": 996, "symmetry": "Bu (⊥ b)", "relative_intensity": 56, "raman_active": false, "kinetic_energy": "O 47%, H 31%, P 22%", "motion": "stretches P–O"}, {"frequency_cm-1": 1011, "symmetry": "Bu (⊥ b)", "relative_intensity": 44, "raman_active": false, "kinetic_energy": "H 64%, O 19%, P 17%", "motion": "bends HPO₃ groups"}, {"frequency_cm-1": 1016, "symmetry": "Ag", "relative_intensity": null, "raman_active": true, "kinetic_energy": "H 84%", "motion": "bends HPO₃ groups"}, {"frequency_cm-1": 1019, "symmetry": "Bu (⊥ b)", "relative_intensity": 6, "raman_active": false, "kinetic_energy": "H 50%, O 44%", "motion": "bends HPO₃ groups"}, {"frequency_cm-1": 1020, "symmetry": "Ag", "relative_intensity": null, "raman_active": true, "kinetic_energy": "O 57%, P 42%", "motion": "stretches P–O antisymmetrically"}, {"frequency_cm-1": 1020, "symmetry": "Bg", "relative_intensity": null, "raman_active": true, "kinetic_energy": "H 80%", "motion": "bends HPO₃ groups"}, {"frequency_cm-1": 1021, "symmetry": "Au (∥ b)", "relative_intensity": 18, "raman_active": false, "kinetic_energy": "H 78%, P 15%", "motion": "bends HPO₃ groups"}, {"frequency_cm-1": 1023, "symmetry": "Ag", "relative_intensity": null, "raman_active": true, "kinetic_energy": "H 68%, O 30%", "motion": "bends HPO₃ groups"}, {"frequency_cm-1": 1026, "symmetry": "Bg", "relative_intensity": null, "raman_active": true, "kinetic_energy": "H 79%, O 16%", "motion": "bends HPO₃ groups"}, {"frequency_cm-1": 1027, "symmetry": "Bu (⊥ b)", "relative_intensity": 23, "raman_active": false, "kinetic_energy": "O 58%, P 39%", "motion": "stretches P–O antisymmetrically"}, {"frequency_cm-1": 1027, "symmetry": "Au (∥ b)", "relative_intensity": 20, "raman_active": false, "kinetic_energy": "H 72%, O 24%", "motion": "bends HPO₃ groups"}, {"frequency_cm-1": 1036, "symmetry": "Bu (⊥ b)", "relative_intensity": 40, "raman_active": false, "kinetic_energy": "O 54%, H 34%", "motion": "stretches P–O"}, {"frequency_cm-1": 1050, "symmetry": "Ag", "relative_intensity": null, "raman_active": true, "kinetic_energy": "O 56%, P 43%", "motion": "stretches P–O antisymmetrically"}, {"frequency_cm-1": 1052, "symmetry": "Bu (⊥ b)", "relative_intensity": 46, "raman_active": false, "kinetic_energy": "O 79%, P 20%", "motion": "stretches P–O"}, {"frequency_cm-1": 1067, "symmetry": "Bg", "relative_intensity": null, "raman_active": true, "kinetic_energy": "O 58%, P 30%", "motion": "stretches P–O antisymmetrically"}, {"frequency_cm-1": 1067, "symmetry": "Au (∥ b)", "relative_intensity": 64, "raman_active": false, "kinetic_energy": "O 58%, P 30%", "motion": "stretches P–O antisymmetrically"}, {"frequency_cm-1": 1069, "symmetry": "Ag", "relative_intensity": null, "raman_active": true, "kinetic_energy": "O 76%, P 21%", "motion": "stretches P–O"}, {"frequency_cm-1": 1074, "symmetry": "Ag", "relative_intensity": null, "raman_active": true, "kinetic_energy": "O 84%, P 15%", "motion": "stretches P–O"}, {"frequency_cm-1": 1083, "symmetry": "Bu (⊥ b)", "relative_intensity": 50, "raman_active": false, "kinetic_energy": "O 62%, P 37%", "motion": "stretches P–O antisymmetrically"}, {"frequency_cm-1": 1153, "symmetry": "Bu (⊥ b)", "relative_intensity": 28, "raman_active": false, "kinetic_energy": "O 59%, P 41%", "motion": "stretches P–O antisymmetrically"}, {"frequency_cm-1": 1202, "symmetry": "Ag", "relative_intensity": null, "raman_active": true, "kinetic_energy": "O 59%, P 40%", "motion": "stretches P–O antisymmetrically"}, {"frequency_cm-1": 2447, "symmetry": "Bu (⊥ b)", "relative_intensity": 8, "raman_active": false, "kinetic_energy": "H 97%", "motion": "stretches P–H"}, {"frequency_cm-1": 2448, "symmetry": "Ag", "relative_intensity": null, "raman_active": true, "kinetic_energy": "H 97%", "motion": "stretches P–H"}, {"frequency_cm-1": 2470, "symmetry": "Bu (⊥ b)", "relative_intensity": 6, "raman_active": false, "kinetic_energy": "H 97%", "motion": "stretches P–H"}, {"frequency_cm-1": 2474, "symmetry": "Ag", "relative_intensity": null, "raman_active": true, "kinetic_energy": "H 97%", "motion": "stretches P–H"}]}, "ground_state": {"method": "r²SCAN+U", "program": "dft", "energy_above_hull_meV_per_atom": 0, "magnetic_order": "ferromagnetic", "kind_of_order_is_decided_in_this_method": false}, "notes_on_the_results": {"notes": ["The Born charges, as means over directions and each element's atoms, are 1.36 for Cs, 5.36 for U, −0.30 for H, 3.49 for P and −1.92 for O. A line's dipole needn't follow from the mean Born charges, since their principal values run from 4.14 to 5.96 for U, from 1.90 to 4.62 for P and from −4.44 to −0.89 for O.", "The lowest vibration at Γ, at 10i cm⁻¹, is too near zero to tell whether the crystal would distort.", "The remaining notes are on the crystal's structure and ground state.", "The magnetic order is undecided, since the lowest states are too close to rank with confidence."]}, "run_times": {"this_property": ["r²SCAN+U finite-difference Γ-point phonons with their ground state (35 atoms, 36 k-points, spin-polarised): 2.3 h on 16 vCPUs (Intel Xeon).", "r²SCAN+U single point with Berry-phase polarisation, 65 runs (35 atoms, 100 k-points, spin-polarised): 4.0 to 18 min each on 16 vCPUs, summing to 11 h.", "HSE06 single point (35 atoms, 15 k-points, spin-polarised): 14 min on 16 vCPUs (Intel Xeon).", "HSE06 DFPT permittivity and Born charges with their ground state (35 atoms, 15 k-points, spin-polarised): 86 min on 32 vCPUs (Intel Xeon).", "Together these used 264 vCPU-hours."]}}